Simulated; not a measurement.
{"formula": "BiNi2O4", "space_group": "Fd-3m", "property": "relaxed structure and formation energy", "method": {"name": "r²SCAN+U (U = 2.4 eV on Ni)", "program": "dft", "known_error": "On oxides and halides with a U in our tests, it missed measured formation enthalpies by 0.03 eV per atom and volumes by 1% on average. Its competing phases and elements may have used any of our builds. Put on one zero, their energies agreed within 0.13 meV per atom in nine of ten, but about one magnetic run in fifty ended in another state."}, "notes": ["A learned potential took the relaxation's first steps, and DFT finished it. No distortion of lower symmetry was looked for, except any that an order of spins or orbitals brings, so the crystal may be unstable against one.", "The values with spin–orbit coupling rest on a further run, with no atom moved and the spins started along c. All the others leave it out. In our tests on four compounds of Pb, formation energies lay 0.12 eV per atom below measured enthalpies on average without the coupling, and 0.03 below with it.", "The hull is built from a list of measured and predicted phases of these elements, in the same method. Most of those were relaxed by a learned potential and then loosely by DFT, which in a few left the potential's cell as it was.", "The energies of the metals with a U, and of O₂, F₂ and Cl₂, each have a shift that is fitted to measured formation enthalpies.", "The states at the Fermi level are averaged over about 0.1 eV.", "The formation energy is relative to rhombohedral Bi, Ni's fitted energy and O₂'s fitted energy.", "r²SCAN+U can choose the wrong magnetic order, or give one to a crystal that really has none."], "caution": "Some of these results are doubtful; see the notes after them.", "values": {"formation_energy_eV_per_atom": -1.164, "energy_above_hull_meV_per_atom": 56, "band_gap_eV": 0.0, "states_at_fermi_level_per_eV_per_atom": 0.22, "unenhanced_sommerfeld_coefficient_mJ_per_K2_per_mol_of_atoms": 0.53, "density_g_per_cm3": 7.67, "volume_Å3_per_atom": 12.07, "magnetic_order": "ferromagnetic", "kind_of_order_is_decided_in_this_method": true, "net_moment_μB_per_formula_unit": 3.16, "formation_energy_with_spin_orbit_eV_per_atom": -1.105, "band_gap_with_spin_orbit_eV": 0.0, "states_at_fermi_level_with_spin_orbit_per_eV_per_atom": 0.22, "dimensions_of_bonding": 3, "is_polar": false, "nearest_neighbours_Å": {"Ni–O": 2.07, "Bi–O": 2.13}, "neighbours": {"Bi": "4 O at 2.13 Å [BiO₄ tetrahedron]", "Ni": "6 O at 2.07 Å [NiO₆ octahedron, angles 82 to 98°]", "O": "3 Ni at 2.07 Å and 1 Bi at 2.13 Å"}, "shortest_distances_of_other_pairs_Å": {"Ni–Ni": 3.1, "Bi–Ni": 3.64, "Bi–Bi": 3.8}, "lowest_mixture_of_other_formulas": [{"formula": "Ni7O8", "space_group": "Fm-3m", "share_of_atoms": 0.536, "formation_energy_eV_per_atom": -1.166, "structure_is_from": "our own calculations"}, {"formula": "Bi4O7", "space_group": "P-1", "share_of_atoms": 0.393, "formation_energy_eV_per_atom": -1.291, "structure_is_from": "the Materials Project"}, {"formula": "NiO", "space_group": "Fm-3m", "share_of_atoms": 0.071, "formation_energy_eV_per_atom": -1.234, "structure_is_from": "the Materials Project"}], "energy_above_that_mixture_meV_per_atom": 56}, "structure": {"origin_choice": 2, "cell": {"a": 8.777}, "sites": [["Bi", "8a", 0.125, 0.125, 0.125], ["Ni", "16d", 0.5, 0.5, 0.5], ["O", "32e", 0.265, 0.265, 0.265]], "relaxed_in": "r²SCAN+U (U = 2.4 eV on Ni)", "before_relaxation": {"source": "a calculated one from the Open Quantum Materials Database", "space_group": "Fd-3m", "origin_choice": 2, "cell": {"a": 8.76}, "sites": [["Bi", "8a", 0.125, 0.125, 0.125], ["Ni", "16d", 0.5, 0.5, 0.5], ["O", "32e", 0.2654, 0.2654, 0.2654]]}}, "notes_on_the_results": {"notes": ["Through its 4 O, Bi shares corners with 12 Ni. Through its 6 O, Ni shares edges with 6 Ni, and corners with 6 Bi.", "Another structure of this formula, one built by analogy with a form of BiPd₂O₄, in space group P-1, lies 80 meV per atom above the crystal.", "Occupations of the d shells' natural orbitals, out of 1 for each spin, with U = 2.4 eV on Ni: Ni, majority 1.00 × 2, 0.99, 0.98 × 2 and minority 1.00 × 2, 0.99, 0.15 × 2.", "The electrons with a U may settle in several states, and this is the lowest that a search found in this cell.", "It has no gap, as the valence and conduction bands overlap, by at least 0.35 eV.", "With spin–orbit coupling it has no gap, as the valence and conduction bands, of both spins together, overlap by at least 0.38 eV. Without it there is none, as they overlap by at least 0.35 eV. The two overlaps come from different k-points, so a change in them needn't all be the coupling's.", "The crystal comes out as a metal with its U, which suits insulators: a U favours moments, and an order of charges or orbitals that would open a gap can be missed."]}, "run_times": {"relaxation_and_ground_state": ["The learned potential PET-OMat, first guess at the structure, which DFT may not use (14 atoms): 8 s on 4 vCPUs (Intel Xeon).", "r²SCAN+U single point, 12 runs: from 5 s (14 atoms, 3×3×3 k-mesh, spin-polarised, light settings) to 2.2 min (28 atoms, 64 k-points, spin-polarised, light settings) on 4 vCPUs, summing to 4.9 min.", "r²SCAN+U single point (28 atoms, 256 k-points, spin-polarised): 37 s on 16 vCPUs (AMD EPYC).", "r²SCAN+U search for the lowest filling of the orbitals, 2 runs (14 atoms, 16 k-points, spin-polarised, light settings): 4 to 7 s each on 4 vCPUs.", "r²SCAN+U relaxation (14 atoms, 6×6×6 k-mesh, spin-polarised, 5 steps): 20 s on 4 vCPUs (Intel Xeon 6975P-C).", "r²SCAN+U relaxation (28 atoms, 108 k-points, spin-polarised, 6 steps): 33 s on 16 vCPUs (AMD EPYC).", "r²SCAN+U single point with band energies (14 atoms, 8×8×8 k-mesh, bands at 68 k-points, spin-polarised): 13 s on 16 vCPUs (Intel Xeon).", "r²SCAN+U single point with band energies, 4 runs (14 atoms, 8×8×8 k-mesh, spin-polarised): from 18 s (bands at 28 k-points) to 48 s (bands at 178 k-points) on 4 vCPUs, summing to 2.0 min.", "r²SCAN+U single point with density of states (14 atoms, 5×5×5 k-mesh, 10×10×10 k-mesh for the density of states, spin-polarised): 22 s on 4 vCPUs (AMD EPYC 7R13).", "r²SCAN+U+SOC single point with density of states (14 atoms, 5×5×5 k-mesh, 10×10×10 k-mesh for the density of states): 2.4 min on 16 vCPUs (Intel Xeon).", "r²SCAN+U+SOC single point with band energies (14 atoms, 5×5×5 k-mesh, bands at 17 k-points): 41 s on 16 vCPUs (AMD EPYC).", "Together these used 1.7 vCPU-hours."]}}